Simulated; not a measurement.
{"property": "hyperfine couplings of a paramagnetic defect, as ESR and ENDOR would see them", "host": "wurtzite GaN", "formula": "GaN", "defect": "Ge on a site of N", "symbol": "Ge_N", "charge": 0, "spin_S": "1/2", "method": "Every coupling is calculated by DFT, and not measured, in the plane-wave PAW program VASP 6.6.1 (a patched build), with the tensors as in Szász, Hornos, Marsman and Gali (Phys. Rev. B 88, 075202). Each is under its method's name: the screened hybrid HSE06; DD-PBE0, an unscreened hybrid with a share of 1/ε∞ = 0.184 of exact exchange (with ε∞ from r²SCAN in our DFT code); the meta-GGA r²SCAN; or the GGA PBEsol. With less exact exchange a trapped carrier tends to spread further. The cell has 156 sites, on r²SCAN's lattice from our DFT code, with the Γ point alone, a cutoff of 405 eV and the PAW files Ga_d_GW, Ge_d_GW and N. The starting structure and the spin came from an earlier search over sites, shapes and spins, in r²SCAN and HSE06 in our DFT code. HSE06 relaxed it at that spin, aiming at forces under 0.05 eV/Å. Each method was then made self-consistent at that one structure and spin, from HSE06's orbitals. To show the one k-point's error, which is probably smaller in the hybrids, PBEsol was also run on a 2×2×2 Monkhorst–Pack mesh. The contact term includes VASP's perturbative term for the core's polarisation at N, which VASP finds with a GGA's potential in every method. It leaves out the frozen core's polarisation at Ga and Ge. The calculation is scalar-relativistic, with no spin–orbit coupling, and so has no g shift and no orbital term. It has no vibrations either. Nuclear spins, moments and abundances are from EasySpin's table, after Stone (IAEA INDC(NDS)-0658 and 0650).", "lab_check": "For nuclei other than transition-metal guests' own, the method passed its check against 73 measured couplings of 45 centres: HSE06's median error in a coupling's size was 7%, with 65 within 30%. DD-PBE0's was 7%, r²SCAN's 10% and PBEsol's 19%. HSE06's median error in 16 measured quadrupole couplings' sizes was 8%, and 58 of 71 centres had the point group of their source's model. Signs weren't checked, and many of the measured values were read from abstracts or from others' tables. Another 8 measured centres have no finished calculation.", "known_error": "In tests in HSE06 on a few centres, the largest coupling of the atom with the most spin changed by up to 7% in a cell twice as large (5 centres, in SiC, AlN, Si₃N₄ and HfO₂), by up to 3% with a higher cutoff and finer grids (9 centres), and by under 1% when relaxed further (10). In the first two of those tests, weaker couplings changed by up to 11% and 6%. All of those were at the Γ point. For five more centres in smaller cells of InGaZnO₄, In₂O₃ and ZnO, three of them at a mean-value point, the higher cutoff and finer grids changed none by over 4%. In narrower gaps the spin reaches further, and the errors are larger: for Se⁺ in Si, in PBEsol, 512 sites on a mesh changed the nearest Si's coupling by about 20%, and a weaker one by over a factor of two. Each PAW file was tested on a few small radicals or free ions, against all-electron X2C in PySCF in the same functional, with the coupling's operator by our own code. Each isotope below has VASP's error in a for the worst test with s-like spin, and for the worst with pure p or d spin, whose a comes from polarisation alone, where there was such a test. Those errors are percentages of the all-electron HSE06 value, and a positive one lies on the side away from zero. With p or d spin, much of r²SCAN's and PBEsol's difference from HSE06 in a is this error in the core's treatment, so b and the atoms' spins compare the functionals more fairly. The field gradients weren't tested in that way. Quadrupole couplings of B, Zn, Ga, Ge and In may be somewhat off. Searching 47 defects again, with three times the random moves, found a state that was over 0.1 eV lower at 5 of their 154 stable charges (3%), all in oxides.", "definitions": "Couplings are for H = S·A·I, with the state's whole spin S, and include the sign of the isotope's magnetic moment. The isotropic part a is the contact term. The axial part b is half of the dipolar principal value of largest size, so an axial tensor has a + 2b along its axis and a − b across it. At g = 2, 28.0 MHz splits a line by 1 mT. Vzz is the electric field gradient's principal value of largest size, and η is |Vxx − Vyy|/|Vzz|. In the methods other than HSE06, b and Vzz are from the principal values whose axes lie nearest to HSE06's. An atom's spin is the net spin, in electrons, of all the space that is nearer to it than to any other atom, so a vacancy's is shared among its neighbours. The parts by angular momentum are those within its PAW sphere, which misses much of a diffuse orbital and can take in some of a neighbour's. Places are in Å from the defect's middle. They and the axes are in the Cartesian frame of the primitive cell below. A small v is a vacancy.", "structure_in_HSE06": {"in_words": "One Ge lies on a 4-fold site of N, with 4 Ga at 2.24 to 2.33 Å.", "atoms_as_element_x_y_z_spin": ["Ge 0.00 0.00 0.00 0.40", "Ga 0.03 0.02 -2.24 0.00", "Ga 0.07 -2.09 0.81 0.03", "Ga -1.77 1.13 0.82 0.03", "Ga 1.87 1.10 0.85 0.16"]}, "spin_on_all_atoms_by_element": {"HSE06": {"Ga": 0.25, "Ge": 0.4, "N": 0.35}, "DD-PBE0": {"Ga": 0.25, "Ge": 0.39, "N": 0.36}, "r²SCAN": {"Ga": 0.23, "Ge": 0.38, "N": 0.39}, "PBEsol": {"Ga": 0.24, "Ge": 0.35, "N": 0.41}, "PBEsol on the mesh": {"Ga": 0.24, "Ge": 0.35, "N": 0.4}}, "isotopes": {"⁷³Ge": {"I": "9/2", "γ/2π_MHz/T": -1.49, "Q_barn": -0.19, "natural_abundance_percent": 7.73, "tests_on_radicals": {"with s-like spin": {"all_electron_a_in_HSE06_MHz": -209, "VASP's_error_percent": {"HSE06": -3, "r²SCAN": -4, "PBEsol": 0}}, "with pure p spin": {"all_electron_a_in_HSE06_MHz": -60.2, "VASP's_error_percent": {"HSE06": -12, "r²SCAN": -18, "PBEsol": 1}}, "VASP's_error_in_b_in_HSE06_percent": -1}}, "⁶⁹Ga": {"I": "3/2", "γ/2π_MHz/T": 10.248, "Q_barn": 0.171, "natural_abundance_percent": 60.108, "tests_on_radicals": {"with s-like spin": {"all_electron_a_in_HSE06_MHz": 1783, "VASP's_error_percent": {"HSE06": -1, "r²SCAN": -3, "PBEsol": 0}}, "with pure p spin": {"all_electron_a_in_HSE06_MHz": -310, "VASP's_error_percent": {"HSE06": 22, "r²SCAN": 31, "PBEsol": 5}}, "VASP's_error_in_b_in_HSE06_percent": -2}}, "¹⁴N": {"I": "1", "γ/2π_MHz/T": 3.078, "Q_barn": 0.02044, "natural_abundance_percent": 99.632, "tests_on_radicals": {"with s-like spin": {"all_electron_a_in_HSE06_MHz": 127, "VASP's_error_percent": {"HSE06": 2, "r²SCAN": 13, "PBEsol": 5}}, "with pure p spin": {"all_electron_a_in_HSE06_MHz": 26.2, "VASP's_error_percent": {"HSE06": 6, "r²SCAN": 67, "PBEsol": 22}}, "VASP's_error_in_b_in_HSE06_percent": 3}}}, "about_the_shells": "No symmetry was imposed on the runs. The approximate point group has those of the crystal's operations that keep the nearby atoms within 0.07 Å (0.2 Å in a flexible network, if its bonds match), and the main spins and their couplings within 15%, in HSE06 or on a mesh if one was run. Spins and tensors are averaged over it, since the supercell and its k-point often have less symmetry than the defect. Where they split like nuclei by more than that, the group found is too low. A shell is the nuclei of one element that lie about as far from the defect's middle and whose principal values match within about 5% of the largest, by symmetry or by chance. Its values are their mean, and its place, neighbours and axis are those of one of them. Only the defect's own atoms, those with the most spin and the most strongly coupled are given, and none that lies nearly as close to the defect's image in the next cell. The values are for one frozen structure, whose spin can be gathered on fewer atoms than ESR finds. A real centre that hops or tunnels between like distortions shows their average, and one on another of the host's sites may differ. This centre's point group is instead that of a tighter relaxation in our DFT code. Its atoms' places here fit that group too, but its main spins or their tensors depart from it by over 15%, so their means are rougher than usual.", "approximate_point_group": "Cs", "shells": [{"nucleus": "⁷³Ge", "count": 1, "role": "the defect's own and the one with the most spin in HSE06", "place_Å": "0.00 0.00 0.00", "neighbours": "4 Ga at 2.24 to 2.33 Å", "spin_on_each_atom": {"HSE06": 0.399, "DD-PBE0": 0.39, "r²SCAN": 0.381, "PBEsol": 0.351, "PBEsol on the mesh": 0.352}, "spin_in_its_sphere_in_HSE06": {"s": 0.004, "p": 0.268, "d": 0.002}, "isotropic_a_MHz": {"PBEsol": 0.49, "PBEsol on the mesh": 0.75}, "axial_b_MHz": {"HSE06": -27.2, "DD-PBE0": -26.8, "r²SCAN": -26.5, "PBEsol": -24.3, "PBEsol on the mesh": -24.2}, "principal_values_in_HSE06_MHz": [-43.4, 38.4, 38.2], "axis_of_b_in_HSE06": "0.87 0.50 0.04", "quadrupole_coupling_eQVzz/h_MHz": {"HSE06": -123, "DD-PBE0": -121, "r²SCAN": -116, "PBEsol": -109, "PBEsol on the mesh": -108}, "η_in_HSE06": 0.0}, {"nucleus": "⁶⁹Ga", "count": 1, "place_Å": "1.87 1.10 0.85", "from_the_nearest_atom_with_the_most_spin_Å": 2.33, "neighbours": "3 N at 1.91 to 1.93 Å and 1 Ge at 2.33 Å", "spin_on_each_atom": {"HSE06": 0.16, "DD-PBE0": 0.154, "r²SCAN": 0.145, "PBEsol": 0.135, "PBEsol on the mesh": 0.136}, "spin_in_its_sphere_in_HSE06": {"s": 0.014, "p": 0.093, "d": 0.021}, "isotropic_a_MHz": {"HSE06": 216, "DD-PBE0": 205, "r²SCAN": 174, "PBEsol": 197, "PBEsol on the mesh": 197}, "axial_b_MHz": {"HSE06": 65.3, "DD-PBE0": 63.6, "r²SCAN": 61.4, "PBEsol": 55.6, "PBEsol on the mesh": 55.9}, "principal_values_in_HSE06_MHz": [347, 151, 151], "axis_of_b_in_HSE06": "0.81 0.47 0.36", "quadrupole_coupling_eQVzz/h_MHz": {"HSE06": 34.6, "DD-PBE0": 33.6, "r²SCAN": 31.2, "PBEsol": 29.4, "PBEsol on the mesh": 29.8}, "η_in_HSE06": 0.17}, {"nucleus": "⁶⁹Ga", "count": 1, "place_Å": "0.03 0.02 -2.24", "from_the_nearest_atom_with_the_most_spin_Å": 2.24, "neighbours": "3 N at 1.95 Å and 1 Ge at 2.24 Å", "spin_on_each_atom": {"HSE06": 0.001, "DD-PBE0": 0.001, "r²SCAN": 0.0, "PBEsol": 0.004, "PBEsol on the mesh": 0.004}, "spin_in_its_sphere_in_HSE06": {"s": -0.004, "p": -0.006, "d": 0.004}, "isotropic_a_MHz": {"HSE06": -67.5, "DD-PBE0": -64.3, "r²SCAN": -63.6, "PBEsol": -52.5, "PBEsol on the mesh": -52.3}, "axial_b_MHz": {"HSE06": -1.95, "DD-PBE0": -1.8, "r²SCAN": -2.17, "PBEsol": -1.34, "PBEsol on the mesh": -1.27}, "principal_values_in_HSE06_MHz": [-71.5, -66.7, -64.5], "axis_of_b_in_HSE06": "0.21 0.12 0.97", "quadrupole_coupling_eQVzz/h_MHz": {"HSE06": -11.6, "DD-PBE0": -11.6, "r²SCAN": -11.9, "PBEsol": -11.2, "PBEsol on the mesh": -10.6}, "η_in_HSE06": 0.02}, {"nucleus": "⁶⁹Ga", "count": 2, "place_Å": "-1.77 1.13 0.82", "from_the_nearest_atom_with_the_most_spin_Å": 2.26, "neighbours": "3 N at 1.93 to 1.96 Å and 1 Ge at 2.26 Å", "spin_on_each_atom": {"HSE06": 0.033, "DD-PBE0": 0.033, "r²SCAN": 0.031, "PBEsol": 0.034, "PBEsol on the mesh": 0.033}, "spin_in_its_sphere_in_HSE06": {"s": 0.001, "p": 0.014, "d": 0.007}, "isotropic_a_MHz": {"HSE06": 14.9, "DD-PBE0": 13.8, "r²SCAN": 7.18, "PBEsol": 16.6, "PBEsol on the mesh": 15.2}, "axial_b_MHz": {"HSE06": 12.9, "DD-PBE0": 12.8, "r²SCAN": 12.8, "PBEsol": 12.3, "PBEsol on the mesh": 12.2}, "principal_values_in_HSE06_MHz": [40.6, 2.2, 1.84], "axis_of_b_in_HSE06": "0.68 -0.64 -0.35", "quadrupole_coupling_eQVzz/h_MHz": {"HSE06": 9.99, "DD-PBE0": 10.1, "r²SCAN": 10.3, "PBEsol": 10.2, "PBEsol on the mesh": 9.87}, "η_in_HSE06": 0.53}, {"nucleus": "⁶⁹Ga", "count": 2, "place_Å": "4.86 0.94 0.70", "from_the_nearest_atom_with_the_most_spin_Å": 5.0, "neighbours": "4 N at 1.93 to 1.95 Å", "spin_on_each_atom": {"HSE06": 0.006, "DD-PBE0": 0.007, "r²SCAN": 0.007, "PBEsol": 0.008, "PBEsol on the mesh": 0.008}, "spin_in_its_sphere_in_HSE06": {"s": 0.001, "p": 0.004, "d": 0.003}, "isotropic_a_MHz": {"HSE06": 22.1, "DD-PBE0": 23.7, "r²SCAN": 24.1, "PBEsol": 30.0, "PBEsol on the mesh": 31.3}, "axial_b_MHz": {"HSE06": 3.32, "DD-PBE0": 3.45, "r²SCAN": 3.63, "PBEsol": 3.8, "PBEsol on the mesh": 3.82}, "principal_values_in_HSE06_MHz": [28.7, 19.2, 18.3], "axis_of_b_in_HSE06": "0.69 0.61 0.40", "quadrupole_coupling_eQVzz/h_MHz": {"HSE06": -7.24, "DD-PBE0": -7.19, "r²SCAN": -7.04, "PBEsol": -6.92, "PBEsol on the mesh": -6.94}, "η_in_HSE06": 0.39}, {"nucleus": "⁶⁹Ga", "count": 2, "place_Å": "-1.59 -4.62 0.69", "from_the_nearest_atom_with_the_most_spin_Å": 4.93, "neighbours": "4 N at 1.93 to 1.95 Å", "spin_on_each_atom": {"HSE06": 0.005, "DD-PBE0": 0.005, "r²SCAN": 0.005, "PBEsol": 0.006, "PBEsol on the mesh": 0.006}, "spin_in_its_sphere_in_HSE06": {"s": 0.001, "p": 0.004, "d": 0.001}, "isotropic_a_MHz": {"HSE06": 20.7, "DD-PBE0": 22.1, "r²SCAN": 23.4, "PBEsol": 27.0, "PBEsol on the mesh": 25.1}, "axial_b_MHz": {"HSE06": 2.68, "DD-PBE0": 2.79, "r²SCAN": 3.03, "PBEsol": 3.12, "PBEsol on the mesh": 3.14}, "principal_values_in_HSE06_MHz": [26.1, 18.2, 17.9], "axis_of_b_in_HSE06": "-0.13 0.91 -0.40", "quadrupole_coupling_eQVzz/h_MHz": {"HSE06": 3.92, "DD-PBE0": 3.87, "r²SCAN": 3.84, "PBEsol": 3.65, "PBEsol on the mesh": 3.68}, "η_in_HSE06": 0.85}, {"nucleus": "¹⁴N", "count": 2, "place_Å": "3.27 0.03 0.06", "from_the_nearest_atom_with_the_most_spin_Å": 3.27, "neighbours": "4 Ga at 1.93 to 1.97 Å", "spin_on_each_atom": {"HSE06": 0.068, "DD-PBE0": 0.068, "r²SCAN": 0.07, "PBEsol": 0.069, "PBEsol on the mesh": 0.068}, "spin_in_its_sphere_in_HSE06": {"s": 0.004, "p": 0.046}, "isotropic_a_MHz": {"HSE06": 11.4, "DD-PBE0": 10.9, "PBEsol": 9.4, "PBEsol on the mesh": 9.91}, "core's_part_of_a_in_HSE06_MHz": -3.44, "axial_b_MHz": {"HSE06": 3.58, "DD-PBE0": 3.59, "r²SCAN": 3.72, "PBEsol": 3.46, "PBEsol on the mesh": 3.42}, "principal_values_in_HSE06_MHz": [18.6, 7.9, 7.84], "axis_of_b_in_HSE06": "1.00 -0.02 -0.04", "quadrupole_coupling_eQVzz/h_MHz": {"HSE06": 0.39, "DD-PBE0": 0.39, "r²SCAN": 0.39, "PBEsol": 0.36, "PBEsol on the mesh": 0.36}, "η_in_HSE06": 0.15}, {"nucleus": "¹⁴N", "count": 2, "place_Å": "-1.59 -2.80 0.05", "from_the_nearest_atom_with_the_most_spin_Å": 3.22, "neighbours": "4 Ga at 1.93 to 1.96 Å", "spin_on_each_atom": {"HSE06": 0.055, "DD-PBE0": 0.056, "r²SCAN": 0.059, "PBEsol": 0.059, "PBEsol on the mesh": 0.058}, "spin_in_its_sphere_in_HSE06": {"s": 0.004, "p": 0.036}, "isotropic_a_MHz": {"HSE06": 11.4, "DD-PBE0": 11.0, "r²SCAN": 12.7, "PBEsol": 10.0, "PBEsol on the mesh": 9.87}, "core's_part_of_a_in_HSE06_MHz": -2.63, "axial_b_MHz": {"HSE06": 2.73, "DD-PBE0": 2.77, "r²SCAN": 2.98, "PBEsol": 2.82, "PBEsol on the mesh": 2.76}, "principal_values_in_HSE06_MHz": [16.8, 8.68, 8.66], "axis_of_b_in_HSE06": "0.58 0.81 0.09", "quadrupole_coupling_eQVzz/h_MHz": {"HSE06": 0.41, "DD-PBE0": 0.41, "r²SCAN": 0.4, "PBEsol": 0.38, "PBEsol on the mesh": 0.37}, "η_in_HSE06": 1.0}], "agreement_between_methods": {"about": "Each is against HSE06. The overlap is 1 − Σ|s − s′|/Σ(|s| + |s′|) over all atoms, and is 1 where their spins are the same. The counts and the mean are over the shells above that have a principal value of 5 MHz or more in HSE06, and the mean is of the changes' sizes, in the principal value whose axis lies nearest to that of HSE06's largest.", "DD-PBE0": {"overlap_of_the_atoms'_spins": 0.99, "shells_with_the_same_sign_of_a": "8 of 8", "same_strongest_shell": true, "mean_change_in_the_largest_principal_value_percent": 4}, "r²SCAN": {"overlap_of_the_atoms'_spins": 0.96, "shells_with_the_same_sign_of_a": "8 of 8", "same_strongest_shell": true, "mean_change_in_the_largest_principal_value_percent": 10}, "PBEsol": {"overlap_of_the_atoms'_spins": 0.93, "shells_with_the_same_sign_of_a": "8 of 8", "same_strongest_shell": true, "mean_change_in_the_largest_principal_value_percent": 16}}, "host_crystal": {"space_group": "P6_3mc", "primitive_cell_Å": ["3.1839 0.0000 0.0000", "-1.5920 2.7574 0.0000", "0.0000 0.0000 5.1846"], "supercell_matrix": [[3, -1, 1], [-2, -3, 2], [1, -2, -2]], "nearest_image_Å": 12.6}, "run_times": ["a rough start in PBEsol or PBEsol+U, an HSE06 relaxation, and the couplings in HSE06 and then in the three other methods, and in PBEsol on a mesh, in VASP (156 atoms): 7,310 s on 32 vCPUs (Intel Xeon)."]}